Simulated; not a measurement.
{"material": "amorphous SiO₂/largely crystalline HfO₂ with an oxide layer of Tl, at 10.9×10¹⁴ cations/cm²", "family": "thinner and thicker dipole layers between amorphous silica and largely crystalline hafnia", "design": {"dopant": "Tl", "codopant": null, "share": 50, "cations": 12}, "added_cations_1e14_per_cm2": {"Tl": 10.88}, "method": "Learned potentials made this structure. NEP89 quenched the two films, and PET-MAD relaxed them, and then, with every mass set to 25 u, melted the middle of the stack at 5000 K, held it at 3200 K for 4.5 ps, cooled it to 1400 K in 9 ps and then to 100 K, and relaxed it. r²SCAN at 500 eV (PAW, Γ point, dipole correction) then relaxed it for up to 12 steps, towards 0.12 eV/Å. Atoms tagged 0 stayed where the potentials put them, and those tagged 2 moved as one body. The undoped stacks' and crystalline oxides' values were calculated beforehand in the DFT code, with the same PAW files. A threshold shift is the vacuum step of a blank, which is the same stack with a layer of HfO₂, less this stack's. The blank's layer has as many cations as this one. What HSE06 adds to the blank is taken from a blank with eight. No cell was tested for whether bonds still join the silica to the hafnia.", "check_against_measurements": "At this dose the method failed its check. With La, Al and Y, mean shifts from the blank were 0.37 V off, where predicting no shift gives 0.29, though the three came out in the measured order. From the stack with no layer, which wasn't the check's zero, they were 0.20 V off. The measured values were interpolated or scaled from other doses, and the other elements and quantities are unchecked at this one. No measured shift was compared for Tl.", "limits": "There is no silicon channel, gate metal or fixed charge, and the layer was put at the interface by hand. The potentials have no explicit long-range electrostatics. PET-MAD's energies favour large dipoles more than r²SCAN's do, so it probably exaggerates differences between layers. The slab's free faces can set its gap. The melt's height is fixed by an assumed volume for each oxide, which the added thickness mostly repeats.", "note": "This is one small glass. Its step scatters from glass to glass by 0.6 to 1.2 V, depending on the layer, so only the mean of many is a prediction. A state's shares are as the DFT code divides it among the atoms, and another division would give other shares.", "zero_of_the_shifts": "The blank only adds HfO₂ to HfO₂, which should shift nothing, yet its vacuum step lies 0.41 ± 0.05 V from that of the stack with no layer, for an unknown cause. So the zero of these shifts is unsure by about that much, and those from the blank were mostly more negative than the measured ones.", "threshold_shift_of_all_cells_V": {"mean": -1.462, "standard_error": 0.076, "cells": 119, "mean_from_the_stack_with_no_layer": -1.042}, "r2SCAN": {"vacuum_step_hafnia_less_silica_eV": 0.577, "slab_gap_eV": 2.166, "highest_filled_state_shares": {"O": 0.72, "Si": 0.0, "Hf": 0.04, "Tl": 0.24}, "lowest_empty_state_shares": {"O": 0.37, "Si": 0.23, "Hf": 0.02, "Tl": 0.37}, "threshold_shift_V": -1.934, "largest_force_left_eV_per_angstrom": 0.507, "dopants": {"Tl": {"effective_coordination_number": 3.63, "oxygen_bond_angstrom": 2.559, "share_of_its_oxygens_on_Si": 0.25, "share_of_its_oxygens_on_Hf": 0.83}}, "Si_O_Si_bridges": 44, "oxygens_on_one_Si": 7, "O_O_bonds": 0}, "structure_from_the_learned_potentials": {"cell_angstrom": [10.5, 10.5, 30.0], "elements": "O Si O Si O O O Si Si Si Si O O O O O O O Si O O O O O O O O Si Si O O O Si Si Si Si O O O O O Si O Si Si O O Si O O O Si Si Si O O Si O O O O O O O O O O Si Si O O Si O O O O Hf O Hf O Hf O O O O O O O Hf O O O O Hf O Hf Hf Hf Hf Hf O O O O O O O O Hf Hf O O O O O O O O Hf Hf O O Hf O Hf O O Hf O Hf O Hf O O Hf O Hf O Hf Hf O Hf O O O Tl Tl O O O Tl Tl Tl Tl Tl Tl Tl Tl O Tl O Tl", "tags": "111000110111011110001100110111010010110011110001111000000001000001000001122112111111121221121221221122221211112111222112122222222112112122121122111111111111111111", "positions_angstrom": [[8.236, 4.315, 11.566], [4.208, 2.894, 11.689], [6.89, 2.668, 9.787], [8.991, 2.382, 6.232], [5.299, 9.043, 7.132], [9.316, 6.219, 5.146], [2.649, 10.301, 12.758], [9.018, 0.508, 11.5], [4.609, 7.704, 7.714], [1.923, 4.764, 11.079], [9.306, 1.544, 17.489], [1.872, 0.028, 10.246], [9.418, 9.768, 7.494], [8.699, 0.908, 9.945], [7.04, 5.366, 9.6], [2.424, 6.324, 10.932], [4.215, 5.271, 9.484], [3.86, 3.095, 8.02], [1.38, 1.75, 6.591], [6.755, 5.609, 5.139], [2.948, 3.919, 12.019], [4.392, 7.777, 9.323], [10.026, 8.776, 5.145], [5.055, 3.831, 5.88], [5.502, 3.913, 11.41], [0.069, 0.768, 11.934], [8.08, 2.36, 7.586], [4.026, 6.62, 10.44], [9.517, 5.288, 11.229], [9.359, 6.822, 11.802], [10.437, 7.407, 7.344], [10.38, 1.157, 18.712], [5.292, 5.45, 5.812], [2.692, 6.386, 6.163], [2.76, 1.044, 9.335], [8.342, 5.941, 8.772], [4.776, 7.002, 11.774], [9.637, 5.472, 9.618], [0.071, 2.704, 6.505], [8.96, 0.892, 5.528], [1.912, 4.12, 9.583], [1.409, 10.247, 11.786], [0.432, 4.695, 11.745], [9.863, 8.291, 11.345], [9.948, 10.167, 5.996], [8.339, 5.241, 7.331], [8.464, 3.611, 5.313], [7.584, 1.526, 8.884], [8.702, 9.404, 11.701], [0.728, 8.759, 12.074], [9.98, 1.079, 16.072], [4.161, 2.634, 6.498], [5.199, 0.071, 7.646], [8.218, 5.172, 5.712], [0.951, 0.298, 5.993], [2.693, 2.35, 5.826], [10.4, 7.28, 5.713], [2.547, 5.174, 7.256], [3.906, 0.121, 8.625], [10.264, 8.524, 9.787], [8.208, 7.57, 8.613], [5.4, 6.366, 7.179], [3.919, 6.022, 5.129], [6.625, 0.3, 8.354], [1.715, 1.569, 8.155], [3.602, 1.998, 10.408], [4.995, 1.237, 6.52], [9.597, 8.398, 8.344], [3.162, 4.442, 8.584], [3.12, 7.67, 7.057], [1.366, 6.71, 5.312], [6.882, 4.079, 10.592], [2.88, 2.293, 19.8], [1.83, 9.847, 24.867], [1.831, 6.349, 24.871], [6.488, 3.451, 18.525], [10.056, 4.582, 20.312], [1.828, 2.846, 24.867], [6.172, 8.124, 20.459], [7.781, 0.941, 17.625], [4.433, 0.991, 20.494], [4.437, 4.954, 19.396], [5.525, 2.73, 21.134], [5.84, 6.283, 21.264], [5.182, 0.637, 18.609], [4.235, 4.599, 22.857], [4.538, 7.836, 19.317], [9.484, 4.605, 22.856], [2.98, 8.098, 24.442], [5.648, 9.918, 21.21], [0.228, 9.967, 21.178], [9.488, 8.097, 22.858], [0.234, 6.32, 21.177], [2.977, 1.097, 24.44], [6.756, 1.1, 23.054], [8.427, 7.406, 18.15], [0.394, 9.847, 23.338], [5.645, 6.349, 23.342], [10.035, 8.135, 20.691], [6.503, 9.692, 17.045], [9.481, 1.104, 22.855], [1.51, 4.599, 23.053], [9.521, 9.851, 24.806], [9.519, 2.851, 24.807], [8.56, 6.199, 16.403], [9.523, 6.349, 24.813], [5.184, 8.224, 16.663], [6.768, 6.092, 18.674], [5.795, 2.103, 17.214], [6.287, 4.465, 20.352], [6.76, 4.6, 23.051], [1.177, 4.422, 18.985], [0.35, 2.784, 21.152], [6.93, 3.14, 15.853], [4.231, 1.098, 22.857], [7.082, 6.348, 24.87], [4.272, 9.85, 24.815], [5.943, 5.489, 16.33], [3.03, 3.918, 18.533], [8.226, 1.099, 24.439], [8.113, 8.769, 16.426], [4.272, 6.346, 24.81], [8.231, 8.098, 24.441], [1.515, 8.098, 23.051], [2.977, 4.596, 24.441], [7.078, 2.851, 24.868], [6.762, 8.097, 23.053], [5.641, 2.85, 23.341], [7.081, 9.847, 24.868], [1.129, 1.146, 20.285], [8.181, 3.941, 20.546], [5.643, 9.848, 23.342], [10.192, 8.233, 18.704], [7.008, 8.854, 18.77], [0.392, 2.849, 23.338], [8.196, 7.652, 20.455], [8.229, 4.599, 24.441], [1.506, 1.098, 23.05], [7.687, 4.6, 17.241], [0.394, 6.35, 23.341], [9.253, 5.581, 18.746], [4.91, 6.493, 17.748], [4.237, 8.104, 22.86], [4.268, 2.848, 24.81], [3.938, 2.84, 17.048], [0.786, 6.21, 17.072], [7.073, 7.037, 14.666], [4.672, 1.946, 12.883], [2.775, 10.383, 20.372], [5.726, 0.607, 15.747], [3.227, 7.439, 13.543], [10.371, 9.306, 15.588], [4.231, 4.453, 15.05], [2.967, 9.391, 18.081], [3.243, 1.066, 14.818], [7.144, 1.68, 14.024], [4.963, 10.023, 11.673], [0.307, 3.192, 15.401], [9.231, 3.181, 17.392], [8.061, 1.242, 20.648], [3.218, 5.572, 17.189], [3.028, 6.598, 20.932]]}, "structure_after_r2SCAN": {"cell_angstrom": [10.5, 10.5, 30.0], "elements": "O Si O Si O O O Si Si Si Si O O O O O O O Si O O O O O O O O Si Si O O O Si Si Si Si O O O O O Si O Si Si O O Si O O O Si Si Si O O Si O O O O O O O O O O Si Si O O Si O O O O Hf O Hf O Hf O O O O O O O Hf O O O O Hf O Hf Hf Hf Hf Hf O O O O O O O O Hf Hf O O O O O O O O Hf Hf O O Hf O Hf O O Hf O Hf O Hf O O Hf O Hf O Hf Hf O Hf O O O Tl Tl O O O Tl Tl Tl Tl Tl Tl Tl Tl O Tl O Tl", "tags": "111000110111011110001100110111010010110011110001111000000001000001000001122112111111121221121221221122221211112111222112122222222112112122121122111111111111111111", "positions_angstrom": [[8.276, 4.352, 11.548], [4.255, 2.886, 11.659], [6.884, 2.714, 9.765], [8.991, 2.382, 6.232], [5.299, 9.043, 7.132], [9.316, 6.219, 5.146], [2.414, 10.838, 12.905], [8.933, 0.509, 11.513], [4.609, 7.704, 7.714], [1.981, 4.777, 11.089], [9.995, 1.374, 16.795], [1.895, 0.096, 10.289], [9.418, 9.768, 7.494], [8.593, 0.907, 9.984], [7.044, 5.388, 9.592], [2.519, 6.316, 10.948], [4.252, 5.246, 9.44], [3.86, 3.095, 8.02], [1.38, 1.75, 6.591], [6.755, 5.609, 5.139], [2.976, 3.877, 12.009], [4.408, 7.756, 9.32], [10.026, 8.776, 5.145], [5.055, 3.831, 5.88], [5.521, 3.941, 11.395], [-0.04, 0.902, 11.865], [8.08, 2.36, 7.586], [4.118, 6.572, 10.436], [9.575, 5.314, 11.209], [9.495, 6.858, 11.765], [10.437, 7.407, 7.344], [11.104, 1.023, 18.001], [5.292, 5.45, 5.812], [2.692, 6.386, 6.163], [2.778, 1.061, 9.332], [8.342, 5.941, 8.772], [5.001, 6.79, 11.71], [9.654, 5.479, 9.594], [0.071, 2.704, 6.505], [8.96, 0.892, 5.528], [1.924, 4.133, 9.59], [1.339, 10.457, 11.82], [0.477, 4.701, 11.728], [9.945, 8.354, 11.336], [9.948, 10.167, 5.996], [8.339, 5.241, 7.331], [8.464, 3.611, 5.313], [7.55, 1.545, 8.883], [8.723, 9.4, 11.696], [0.771, 8.914, 12.07], [10.543, 0.771, 15.367], [4.161, 2.634, 6.498], [5.199, 0.071, 7.646], [8.218, 5.172, 5.712], [0.951, 0.298, 5.993], [2.693, 2.35, 5.826], [10.4, 7.28, 5.713], [2.547, 5.174, 7.256], [3.906, 0.121, 8.625], [10.298, 8.554, 9.765], [8.208, 7.57, 8.613], [5.4, 6.366, 7.179], [3.919, 6.022, 5.129], [6.625, 0.3, 8.354], [1.715, 1.569, 8.155], [3.657, 2.016, 10.367], [4.995, 1.237, 6.52], [9.597, 8.398, 8.344], [3.162, 4.442, 8.584], [3.12, 7.67, 7.057], [1.366, 6.71, 5.312], [6.899, 4.116, 10.592], [3.589, 2.154, 19.185], [2.55, 9.711, 24.254], [2.551, 6.214, 24.259], [7.231, 3.294, 17.913], [10.769, 4.43, 19.742], [2.548, 2.711, 24.255], [6.89, 7.979, 19.923], [8.455, 0.82, 17.021], [5.132, 0.854, 19.929], [5.179, 4.745, 18.791], [6.249, 2.577, 20.516], [6.571, 6.119, 20.663], [5.87, 0.491, 17.998], [4.955, 4.464, 22.245], [5.256, 7.64, 18.792], [10.204, 4.469, 22.244], [3.7, 7.962, 23.83], [6.355, 9.794, 20.596], [0.932, 9.843, 20.527], [10.208, 7.961, 22.246], [0.951, 6.178, 20.55], [3.697, 0.962, 23.827], [7.475, 0.964, 22.442], [9.125, 7.264, 17.581], [1.114, 9.712, 22.725], [6.365, 6.213, 22.729], [10.747, 7.995, 20.103], [7.178, 9.527, 16.508], [10.201, 0.968, 22.242], [2.23, 4.464, 22.44], [10.241, 9.716, 24.193], [10.239, 2.716, 24.195], [9.193, 6.089, 15.791], [10.242, 6.213, 24.201], [5.863, 8.045, 16.087], [7.505, 5.911, 18.121], [6.486, 1.949, 16.71], [7.025, 4.315, 19.777], [7.479, 4.465, 22.439], [1.857, 4.237, 18.41], [1.06, 2.64, 20.53], [7.554, 2.945, 15.175], [4.951, 0.963, 22.245], [7.802, 6.213, 24.258], [4.992, 9.714, 24.203], [6.632, 5.247, 15.821], [3.708, 3.785, 17.944], [8.946, 0.964, 23.827], [8.796, 8.635, 15.902], [4.992, 6.211, 24.198], [8.951, 7.962, 23.829], [2.234, 7.963, 22.439], [3.697, 4.461, 23.829], [7.798, 2.715, 24.256], [7.482, 7.962, 22.441], [6.361, 2.714, 22.729], [7.8, 9.712, 24.256], [1.813, 1.019, 19.635], [8.911, 3.757, 19.914], [6.362, 9.712, 22.73], [10.91, 8.02, 18.104], [7.672, 8.685, 18.208], [1.112, 2.714, 22.726], [8.92, 7.493, 19.848], [8.949, 4.464, 23.828], [2.226, 0.963, 22.438], [8.448, 4.453, 16.669], [1.114, 6.214, 22.729], [9.962, 5.353, 18.062], [5.623, 6.312, 17.226], [4.957, 7.969, 22.248], [4.988, 2.713, 24.197], [4.61, 2.694, 16.437], [1.288, 5.561, 16.266], [7.565, 6.955, 14.19], [4.811, 1.918, 12.801], [3.465, 10.262, 19.802], [6.431, 0.451, 15.15], [4.021, 7.351, 13.791], [11.206, 8.97, 15.311], [4.885, 4.337, 14.511], [3.451, 8.912, 17.792], [3.759, 0.62, 15.101], [7.727, 1.548, 13.612], [4.71, 10.148, 11.946], [0.925, 2.693, 14.294], [9.939, 3.0, 16.597], [8.786, 1.075, 20.061], [3.882, 5.498, 16.678], [3.768, 6.273, 20.442]]}, "run_times": ["melt and quench of 2 cells with the learned potential PET-MAD, 64 runs (162 atoms): 2,665 to 5,609 s each on 4 vCPUs (AMD EPYC, Intel Xeon).", "r²SCAN relaxation, 119 runs (162 atoms): 107 to 829 s each on 16 vCPUs (AMD EPYC, Intel Xeon).", "HSE06 single point, 4 runs (162 atoms): 426 to 900 s each on 16 vCPUs (AMD EPYC, Intel Xeon)."]}